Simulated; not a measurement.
{"property": "how strain changes a hop's barrier", "host": "fcc Ag", "formula": "Ag", "defect": "Pt on a site of Ag paired with a vacancy of Ag", "symbol": "Pt_Ag–v_Ag", "method": "Plane-wave PAW DFT, in a supercell of 108 sites with 4×4×4 k-points, Methfessel–Paxton smearing of 0.2 eV and the defect's own symmetry, at 0 K and without vibrations, dispersion or spin–orbit coupling. The starts are the lowest form and the highest saddle of the lowest path for long-range travel that a search with elastic bands had found in r²SCAN, without strain and with an older build. That path keeps the vacancy within 4.2 Å of the guest. PBEsol relaxed the atoms to 0.005 eV/Å without strain, and to 0.01 at each strain of the series. The saddle, to twice those forces, came from a minimum-mode search on 2×2×2 k-points that tested its curvature and order once but not its ends, and was mostly followed by relaxations across that mode and our own Newton steps along it. r²SCAN and RPBE each moved the atoms again, without strain. Each method has its own lattice and elastic constants, and its cutoff's middle is 390 eV in PBEsol, 570 eV in r²SCAN and 390 eV in RPBE. Each relaxed cell was searched for lower electronic states of that symmetry. A strained one starts from the unstrained structure and magnetic order, so another form may come lower under strain. Dipoles come from the stress less the perfect supercell's, averaged over the defect's own symmetry.", "known_error": "This kind missed its check against measurements. The main methods missed five measured migration volumes, all small and four of them in metals, by 93% of their mean size on average, and one in its sign. PBEsol came within 15% on average of ten activation volumes of diffusion in Cu, Ag, Au and Al, but those are mostly the vacancy's formation. Five interstitials' anisotropies at rest in bcc metals came within 4% on average, though four were measured only as one range. No compound or saddle's anisotropy was checked. The k-mesh suits the barrier and the migration volume, in which its error mostly cancels, but is coarse for each state's own relaxation volume and dipole. ", "definitions": "Strain and stress are positive in tension. The conventional cell's a lies along x and its b in the plane of x and y, and tensors are listed as xx, yy, zz, yz, xz and xy. The elastic dipole is minus the formation energy's slope in the strain, with the atoms' chemical potentials fixed. The relaxation volume is that energy's slope in the pressure, where 1 Å³ is 6.24 meV/GPa. It's the crystal's change of volume at a fixed number of sites. An atom's listed neighbours are only its nearest, and may leave out bonds that are over about a tenth longer. So these volumes and the series leave out the new site that a vacancy's atom may take elsewhere, which its formation volume and enthalpy would include. The barrier is the saddle's energy over the lowest form's, which needn't lie beside it, and leaves out the defect's formation. The migration dipole is the saddle's less the mean over the lowest form's orientations, and a positive migration volume means that pressure raises the barrier. Under biaxial strain the crystal is a film on the named plane with a free face, and under uniaxial stress a bar along the named direction with free sides, both by linear elasticity. Slopes are for the printed orientation under each equivalent plane or direction. The series takes at each sign the one that lowers the energy most, as if the defect could turn, and does so for the form and the saddle separately, so it gives the easiest copy of this hop, which needn't be enough for long-range travel. The barrier's slopes hold only while a strain splits the lowest form's orientations by less than kT.", "notes": ["In this host even 6×6×6 k-points leave a solute's relaxation volume somewhat uncertain. ", "Another form lay within 0.15 eV of the lowest, and could fall below it under strain."], "host_crystal": {"space_group": "Fm-3m", "a_b_c_Å": {"PBEsol": [4.054, 4.054, 4.054], "r²SCAN": [4.105, 4.105, 4.105], "RPBE": [4.211, 4.211, 4.211]}, "volume_per_atom_Å3": {"PBEsol": 16.65, "r²SCAN": 17.29, "RPBE": 18.67}, "bulk_modulus_GPa": {"PBEsol": 119, "r²SCAN": 103, "RPBE": 74}, "elastic_constants_in_PBEsol_GPa": {"C11": 144, "C12": 106, "C44": 53}}, "lowest_form": {"structure_in_PBEsol": {"point_group_within_0.04_Å": "4mm", "in_words": "One Pt has 12 Ag at 2.84 to 2.85 Å, and lies on a site of Ag, which in the perfect crystal has 12 neighbours at a mean 2.87 Å. A site of Ag, which in the perfect crystal has 12 neighbours at a mean 2.87 Å, is empty, with 12 Ag at 2.82 to 2.83 Å from its middle.", "nearest_atoms_Å": ["Pt 2.02 0.00 0.00", "Ag -4.02 2.00 0.00", "Ag -4.02 0.00 2.00", "Ag -2.01 2.00 2.00", "Ag -4.02 -2.00 0.00", "Ag -2.01 -2.00 2.00", "Ag -4.02 0.00 -2.00", "Ag -2.01 2.00 -2.00", "Ag -2.01 -2.00 -2.00", "Ag 0.00 1.99 0.00", "Ag 0.00 0.00 1.99", "Ag 2.03 2.01 2.01", "Ag 0.00 -1.99 0.00", "Ag 2.03 -2.01 2.01", "Ag 0.00 0.00 -1.99", "Ag 2.03 2.01 -2.01", "Ag 2.03 -2.01 -2.01", "Ag 4.05 2.01 0.00", "Ag 4.05 0.00 2.01", "Ag 4.05 -2.01 0.00"]}, "Bader_charges_and_volumes_in_PBEsol": "Pt -0.43 e and 18.9 Å³", "elastic_dipole_eV": {"PBEsol": [-5.8, -5.6, -5.6, 0.0, 0.0, 0.0], "r²SCAN": [-5.7, -5.4, -5.4, 0.0, 0.0, 0.0], "RPBE": [-4.2, -3.9, -3.9, 0.0, 0.0, 0.0]}, "relaxation_volume_Å3": {"PBEsol": -7.6, "r²SCAN": -8.5, "RPBE": -8.7}}, "saddle": {"structure_in_PBEsol": {"point_group_within_0.04_Å": "mmm", "in_words": "One Pt lies between the sites, with 4 Ag at 2.64 Å. A site of Ag, which in the perfect crystal has 12 neighbours at a mean 2.87 Å, is empty, with 7 Ag at 2.67 to 2.84 Å and 4 Ag at 3.00 to 3.01 Å from its middle. A second has the same distances.", "nearest_atoms_Å": ["Pt 0.00 0.00 0.00", "Ag -1.03 -1.03 2.20", "Ag 1.03 1.03 2.20", "Ag -1.03 -1.03 -2.20", "Ag 1.03 1.03 -2.20", "Ag -2.87 -0.91 0.00", "Ag 0.91 2.87 0.00", "Ag 2.87 0.91 0.00", "Ag -0.91 -2.87 0.00", "Ag -2.99 2.99 0.00", "Ag 2.99 -2.99 0.00", "Ag -3.00 1.01 2.03", "Ag -1.01 3.00 2.03", "Ag 3.00 -1.01 2.03", "Ag 1.01 -3.00 2.03", "Ag -3.00 1.01 -2.03", "Ag -1.01 3.00 -2.03", "Ag 3.00 -1.01 -2.03", "Ag 1.01 -3.00 -2.03"]}, "Bader_charges_and_volumes_in_PBEsol": "Pt -0.39 e and 22.8 Å³", "elastic_dipole_eV": {"PBEsol": [-5.9, -5.9, 1.2, 0.0, 0.0, -0.6], "r²SCAN": [-5.4, -5.4, 1.0, 0.0, 0.0, -0.5], "RPBE": [-3.9, -3.9, 1.8, 0.0, 0.0, -0.6]}, "relaxation_volume_Å3": {"PBEsol": -4.8, "r²SCAN": -5.1, "RPBE": -4.4}}, "hop": {"largest_moves_between_its_ends": "Pt by (-2.1, 2.1, 0.0) Å", "barrier_eV": {"PBEsol": 1.33, "r²SCAN": 1.2, "RPBE": 1.07}, "migration_dipole_eV": {"PBEsol": [-0.3, -0.3, 6.8, 0.0, 0.0, -0.6], "r²SCAN": [0.1, 0.1, 6.5, 0.0, 0.0, -0.5], "RPBE": [0.1, 0.1, 5.8, 0.0, 0.0, -0.6]}, "migration_volume_Å3": {"PBEsol": 2.8, "r²SCAN": 3.5, "RPBE": 4.3}, "slopes_of_the_barrier": {"meV_per_%_of_biaxial_strain": {"(1 1 1), (1 1 -1)": {"PBEsol": -32, "r²SCAN": -31, "RPBE": -31}, "(1 -1 -1), (1 -1 1)": {"PBEsol": -16, "r²SCAN": -17, "RPBE": -16}}, "meV_per_%_of_strain_under_uniaxial_stress": {"[1 0 0], [0 1 0]": {"PBEsol": 31, "r²SCAN": 27, "RPBE": 24}, "[0 0 1]": {"PBEsol": -71, "r²SCAN": -65, "RPBE": -57}}}, "classical_rates_with_an_assumed_prefactor_of_1e13_per_s": {"at_400_°C": {"log10_of_hops_per_s": {"PBEsol": 3.1, "r²SCAN": 4.0, "RPBE": 5.0}, "factor_at_1_GPa_of_pressure": {"PBEsol": 0.74, "r²SCAN": 0.69, "RPBE": 0.63}, "range_of_the_methods_in_decades": 1.9}}}, "agreement_of_the_methods": "Each of the defect's volumes and slopes has 3 methods. Of the 7 that aren't close to zero, they agree on every sign, and their range is a median 13% of the largest size.", "series_in_PBEsol": {"hydrostatic_pressure": {"volume_change_%": [-1.5, 0.0, 1.5], "pressure_GPa": [1.87, 0.0, -1.7], "lowest_form": {"mean_distance_from_Pt_to_its_12_nearest_Ag_Å": [2.83, 2.843, 2.855], "mean_distance_from_an_empty_site_of_Ag_to_its_neighbours_Å": [2.811, 2.828, 2.844]}, "saddle": {"mean_distance_from_Pt_to_its_4_nearest_Ag_Å": [2.631, 2.641, 2.652], "mean_distance_from_an_empty_site_of_Ag_to_its_neighbours_less_any_that_has_left_its_site_Å": [2.85, 2.865, 2.879]}, "barrier_eV": [1.357, 1.326, 1.295]}, "biaxial_strain_on_(1 1 1)_unless_another_is_named": {"strain_%": [-2.0, -1.0, 0.0, 1.0, 2.0], "stress_GPa": [-4.72, -2.18, 0.0, 1.84, 3.35], "volume_change_per_unit_strain": 1.12, "lowest_form": {"mean_distance_from_Pt_to_its_12_nearest_Ag_Å": [2.825, 2.834, 2.843, 2.852, 2.861], "mean_distance_from_an_empty_site_of_Ag_to_its_neighbours_Å": [2.802, 2.815, 2.828, 2.84, 2.855]}, "saddle": {"plane": ["(1 -1 -1)", "(1 -1 -1)", null, "(1 1 1)", "(1 1 1)"], "mean_distance_from_Pt_to_its_4_nearest_Ag_Å": [2.623, 2.632, 2.641, 2.649, 2.657], "mean_distance_from_an_empty_site_of_Ag_to_its_neighbours_less_any_that_has_left_its_site_Å": [2.841, 2.853, 2.865, 2.875, 2.886]}, "barrier_eV": [1.33, 1.334, 1.326, 1.292, 1.253]}, "uniaxial_stress_along_[1 0 0]_unless_another_is_named": {"strain_%": [-1.0, 0.0, 1.0], "stress_GPa": [-0.51, 0.0, 0.56], "volume_change_per_unit_strain": 0.15, "lowest_form": {"direction": ["[1 0 0]", null, "[0 1 0]"], "mean_distance_from_Pt_to_its_12_nearest_Ag_Å": [2.841, 2.843, 2.844], "mean_distance_from_an_empty_site_of_Ag_to_its_neighbours_Å": [2.826, 2.828, 2.829]}, "saddle": {"direction": ["[1 0 0]", null, "[0 0 1]"], "mean_distance_from_Pt_to_its_4_nearest_Ag_Å": [2.643, 2.641, 2.648], "mean_distance_from_an_empty_site_of_Ag_to_its_neighbours_less_any_that_has_left_its_site_Å": [2.862, 2.865, 2.865]}, "barrier_eV": [1.296, 1.326, 1.256]}}, "run_times": ["PBEsol relaxation and search for lower states of the perfect supercell, in the DFT code (108 atoms): 141 s on 16 vCPUs (AMD EPYC).", "PBEsol relaxation and search for lower states, in the DFT code (107 atoms): 478 s on 16 vCPUs (Intel Xeon).", "PBEsol relaxations and searches for lower states under strain of the perfect supercell, in the DFT code, 6 runs (108 atoms): 252 to 901 s each on 16 vCPUs (AMD EPYC).", "PBEsol relaxations and searches for lower states under strain, in the DFT code, 2 runs (107 atoms): 1,128 to 1,546 s each on 16 vCPUs (Intel Xeon).", "PBEsol relaxations and searches for lower states under strain, in the DFT code, in which at least one calculation stopped for want of memory (107 atoms): 382 s on 16 vCPUs (Intel Xeon).", "PBEsol relaxations and searches for lower states under strain, in the DFT code (107 atoms): 1,410 s on 32 vCPUs (AMD EPYC).", "PBEsol saddle search, in the DFT code (107 atoms): 582 s on 16 vCPUs (AMD EPYC).", "PBEsol saddle search and search for lower states, in the DFT code (107 atoms): 718 s on 16 vCPUs (Intel Xeon).", "PBEsol saddle searches and searches for lower states under strain, in the DFT code, 3 runs (107 atoms): 964 to 2,287 s each on 16 vCPUs (Intel Xeon).", "r²SCAN relaxation and search for lower states of the perfect supercell, in the DFT code (108 atoms): 361 s on 16 vCPUs (Intel Xeon).", "r²SCAN relaxation and search for lower states, in the DFT code (107 atoms): 756 s on 16 vCPUs (Intel Xeon).", "r²SCAN saddle search and search for lower states, in the DFT code (107 atoms): 798 s on 16 vCPUs (Intel Xeon).", "RPBE relaxation and search for lower states of the perfect supercell, in the DFT code (108 atoms): 69 s on 16 vCPUs (AMD EPYC).", "RPBE relaxation and search for lower states, in the DFT code (107 atoms): 438 s on 16 vCPUs (AMD EPYC 9755).", "RPBE saddle search and search for lower states, in the DFT code (107 atoms): 229 s on 16 vCPUs (AMD EPYC)."]}